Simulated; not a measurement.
{"material": "amorphous In₆₂Ge₂₅Al₈Sn₅ oxide", "family": "amorphous oxide semiconductors", "design": {"base": "In", "second": "Sn", "second_percent": 5, "third": "Al", "third_percent": 8, "fourth": "Ge", "fourth_percent": 25}, "nominal_atomic_percent": {"Al": 3.02, "Ge": 9.43, "In": 23.4, "O": 62.26, "Sn": 1.89}, "method": "One cell of this glass, which learned potentials quenched from the melt and DFT then relaxed. One cell's values scatter about the glass's. Springs kept the hot anions from pairing. So fast a quench leaves more disorder than a real glass has, and the composition may really crystallise or unmix. VASP then calculated the cells in r²SCAN+rVV10 at one k-point, without spin. A cell counts as relaxed if no force is over 0.15 eV/Å. A learned potential proposes how the ions follow a strain or a field, and directions in which it slides are pinned. That can leave one cell's modulus a fifth too high. The moduli are Voigt's averages, an upper bound. Neighbours are counted within 1.32 times the cation's usual distance to its three nearest anions, and their means are over the cations. The mean bond length averages each kind of bond's median. The formation energy is from the elements' crystals and molecules, whose runs had their own cutoff and k-meshes, with no correction. The electrons' responses are plain r²SCAN's. The spectrum is of independent electrons on a finer mesh, with the empty bands raised by HSE06's shift. Tauc's line is fitted where α is 30,000 to 200,000 per cm, and no gap is given where it ends well below the cells' lowest transitions. The index is at 633 nm, from ε∞ in a finite field, with that spectrum's dispersion.", "check_against_measurements": {"summary": "Against measurements on dense films and bulk glasses of oxides and oxynitrides, this method's mean error, and its root-mean-square error in a change, were: density 1% low and 5% (45 cases); Young's modulus 18% low and 21% (29 cases); index 1% high and 3% (34 cases); dielectric constant κ 3% low and 37% (76 cases); Tauc gap 13% low and 23% (31 cases, and 1 with no value). Over amorphous materials of all sorts, they were 1% high and 2% for 50 bond lengths, and 1% high and 13% for 53 coordination numbers. No formation energy or thermal conductivity was compared.", "properties": {"density": {"bar": "met", "least_change_taken_as_resolved": "12%"}, "Young's modulus": {"bar": "missed, with an error in a change of 21% (23% among films), against a bar of 11% and 64% for predicting no change", "least_change_taken_as_resolved": "26%"}, "refractive index": {"bar": "missed, with an error in a change of 4.1% among films, against a bar of 3.5% and 19% for predicting no change", "least_change_taken_as_resolved": "7%"}, "dielectric constant κ": {"bar": "missed, with an error in a change of 37% (45% among films), against a bar of 15% and 90% for predicting no change", "least_change_taken_as_resolved": "57%"}, "mean bond length": {"bar": "missed, with an error in a change of 2.7% among films, against a bar of 2% and 22% for predicting no change", "least_change_taken_as_resolved": "4%"}, "mean coordination number": {"bar": "missed, with an error in a change of 13% (15% among films), against a bar of 10% and 69% for predicting no change", "least_change_taken_as_resolved": "17%"}}}, "atoms_in_the_cell": {"Al": 3, "Ge": 9, "In": 23, "O": 61, "Sn": 2}, "density_g_per_cm3": 6.035, "youngs_modulus_gpa": 92.783, "mean_coordination": 5.243, "mean_bond_length_angstrom": 2.056, "formation_energy_ev_per_atom": -1.893, "static_dielectric_constant": 14.205, "refractive_index": 1.999, "bulk_modulus_gpa": 96.182, "shear_modulus_gpa": 34.64, "electronic_dielectric_constant": 3.819, "hse06_gap_between_levels_at_gamma_ev": 2.586, "failures": [], "structure_from_the_learned_potential": {"cubic_cell_side_angstrom": 10.834, "positions_angstrom": {"Al": [[6.626, 9.313, 10.172], [0.303, 1.747, 3.528], [10.275, 4.251, 3.342]], "Ge": [[0.883, 1.992, 9.96], [2.827, 2.4, 1.686], [1.521, 8.59, 7.826], [1.968, 5.544, 7.57], [3.127, 6.895, 3.806], [9.737, 5.731, 8.859], [7.949, 1.23, 10.339], [2.883, 9.734, 4.457], [6.602, 6.063, 2.948]], "In": [[4.943, 2.575, 7.195], [8.272, 0.874, 2.875], [7.061, 4.109, 8.978], [7.475, 3.467, 4.921], [2.019, 1.057, 6.895], [4.334, 0.785, 10.271], [10.362, 3.239, 6.768], [0.054, 7.623, 2.721], [10.003, 10.006, 8.877], [5.144, 1.196, 3.688], [10.787, 10.414, 1.276], [7.776, 7.927, 7.827], [2.439, 8.471, 10.679], [5.289, 5.964, 6.167], [5.096, 9.031, 2.023], [7.622, 0.745, 6.93], [4.07, 5.541, 0.621], [0.867, 5.055, 0.405], [6.156, 3.362, 1.235], [7.036, 9.086, 4.735], [4.63, 9.775, 7.403], [2.646, 3.842, 4.74], [10.565, 6.467, 5.609]], "O": [[1.476, 7.164, 6.815], [4.161, 9.636, 0.175], [5.925, 2.08, 5.419], [0.943, 3.425, 3.78], [6.466, 0.213, 10.514], [5.402, 4.367, 10.358], [6.124, 10.337, 6.161], [2.461, 6.413, 10.592], [3.124, 8.767, 8.444], [8.814, 0.901, 8.861], [10.056, 6.273, 10.517], [9.409, 8.523, 1.583], [8.391, 8.866, 9.797], [1.417, 6.594, 3.994], [6.208, 7.722, 3.35], [9.758, 8.138, 4.623], [7.847, 6.206, 9.346], [1.083, 4.682, 6.264], [4.563, 1.853, 1.234], [6.486, 8.12, 0.609], [8.961, 9.684, 7.061], [6.02, 8.873, 8.632], [6.5, 2.009, 8.403], [1.209, 9.376, 4.349], [6.837, 2.46, 2.983], [6.196, 4.36, 7.059], [1.41, 1.383, 2.103], [3.069, 2.813, 6.454], [10.293, 0.123, 3.205], [3.334, 10.661, 5.857], [0.775, 10.014, 7.093], [3.892, 0.797, 8.247], [7.9, 5.843, 1.806], [3.781, 10.387, 3.12], [3.535, 2.511, 3.4], [3.676, 7.283, 2.18], [9.169, 4.17, 8.278], [0.017, 3.207, 10.784], [0.435, 1.217, 5.348], [8.391, 10.716, 4.822], [10.65, 5.526, 2.196], [2.606, 4.151, 1.382], [6.763, 5.333, 4.521], [6.568, 7.569, 6.2], [3.705, 8.198, 4.857], [8.865, 0.55, 0.863], [5.341, 5.061, 2.215], [2.555, 1.989, 10.578], [0.476, 0.268, 10.182], [3.67, 5.534, 7.619], [9.562, 2.635, 3.136], [9.569, 4.767, 4.903], [0.788, 5.232, 8.832], [9.648, 6.878, 7.495], [7.694, 2.91, 10.725], [0.762, 2.124, 8.179], [1.301, 8.866, 1.509], [3.86, 5.524, 4.644], [0.639, 8.492, 9.335], [8.682, 2.325, 6.115], [6.445, 10.438, 3.012]], "Sn": [[10.301, 10.095, 5.207], [8.382, 7.248, 0.413]]}}, "structure_relaxed_by_dft": {"cubic_cell_side_angstrom": 10.808, "positions_angstrom": {"Al": [[6.594, 9.28, 10.148], [0.303, 1.746, 3.517], [10.237, 4.248, 3.32]], "Ge": [[0.879, 1.987, 9.95], [2.834, 2.39, 1.687], [1.513, 8.561, 7.804], [1.963, 5.52, 7.549], [3.119, 6.879, 3.797], [9.718, 5.718, 8.849], [7.924, 1.237, 10.295], [2.864, 9.716, 4.429], [6.582, 6.046, 2.946]], "In": [[4.927, 2.592, 7.204], [8.244, 0.876, 2.854], [7.051, 4.106, 8.973], [7.486, 3.46, 4.905], [2.024, 1.06, 6.885], [4.335, 0.788, 10.233], [10.346, 3.22, 6.774], [0.056, 7.609, 2.713], [9.975, 9.981, 8.856], [5.14, 1.178, 3.731], [10.761, 10.388, 1.275], [7.758, 7.9, 7.814], [2.435, 8.461, 10.653], [5.29, 5.945, 6.15], [5.092, 9.016, 2.018], [7.582, 0.749, 6.899], [4.068, 5.548, 0.605], [0.875, 5.045, 0.403], [6.133, 3.352, 1.241], [7.071, 9.047, 4.718], [4.617, 9.745, 7.357], [2.632, 3.838, 4.722], [10.522, 6.454, 5.587]], "O": [[1.471, 7.139, 6.784], [4.162, 9.614, 0.167], [5.934, 2.069, 5.45], [0.929, 3.424, 3.76], [6.453, 0.202, 10.493], [5.388, 4.359, 10.326], [6.104, 10.294, 6.109], [2.454, 6.406, 10.553], [3.12, 8.744, 8.417], [8.803, 0.905, 8.821], [10.043, 6.272, 10.504], [9.377, 8.513, 1.588], [8.364, 8.849, 9.78], [1.408, 6.571, 3.993], [6.194, 7.707, 3.346], [9.696, 8.132, 4.606], [7.826, 6.192, 9.334], [1.058, 4.665, 6.243], [4.566, 1.841, 1.23], [6.456, 8.073, 0.599], [8.936, 9.65, 7.038], [6.0, 8.852, 8.598], [6.48, 1.993, 8.422], [1.191, 9.332, 4.34], [6.808, 2.457, 2.994], [6.196, 4.353, 7.059], [1.413, 1.369, 2.101], [3.058, 2.823, 6.446], [10.266, 0.125, 3.199], [3.329, 10.659, 5.816], [0.776, 9.995, 7.072], [3.881, 0.791, 8.211], [7.894, 5.82, 1.814], [3.77, 10.369, 3.093], [3.535, 2.495, 3.412], [3.668, 7.278, 2.169], [9.148, 4.151, 8.273], [0.004, 3.199, 10.78], [0.442, 1.221, 5.333], [8.371, 10.724, 4.821], [10.629, 5.522, 2.183], [2.616, 4.147, 1.378], [6.715, 5.301, 4.515], [6.583, 7.535, 6.173], [3.698, 8.187, 4.852], [8.848, 0.554, 0.846], [5.319, 5.057, 2.202], [2.559, 1.989, 10.545], [0.484, 0.254, 10.158], [3.669, 5.504, 7.59], [9.524, 2.629, 3.129], [9.508, 4.778, 4.86], [0.788, 5.209, 8.819], [9.628, 6.858, 7.476], [7.687, 2.916, 10.721], [0.762, 2.115, 8.169], [1.303, 8.845, 1.508], [3.856, 5.512, 4.636], [0.626, 8.46, 9.312], [8.669, 2.326, 6.123], [6.442, 10.409, 3.006]], "Sn": [[10.273, 10.082, 5.197], [8.363, 7.229, 0.42]]}}, "run_times": ["melt and quench on the learned potential PET-MAD-S 1.6 (with VASP's single points, to correct its pressure), 6 runs (98 to 101 atoms): 2,268 to 8,767 s each on 16 vCPUs (AMD EPYC, Intel Xeon).", "r²SCAN+rVV10 relaxation in VASP, 6 runs (98 to 101 atoms): 630 to 1,789 s each on 16 vCPUs (AMD EPYC).", "r²SCAN response to a field in VASP, 4 runs (98 to 101 atoms): 1,297 to 5,086 s each on 16 vCPUs (AMD EPYC, Intel Xeon).", "r²SCAN+rVV10 force constants in VASP, 4 runs (98 to 101 atoms): 1,150 to 1,986 s each on 16 vCPUs (AMD EPYC).", "r²SCAN+rVV10 elastic constants in VASP, 6 runs (98 to 101 atoms): 2,087 to 3,332 s each on 16 vCPUs (AMD EPYC).", "HSE06 levels in VASP, 4 runs (98 to 101 atoms): 205 to 350 s each on 16 vCPUs (AMD EPYC, Intel Xeon).", "r²SCAN optical spectrum in VASP, 4 runs (98 to 101 atoms): 1,322 to 4,182 s each on 16 vCPUs (AMD EPYC)."]}